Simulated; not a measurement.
{"property": "core-level binding energies and their shifts (XPS)", "surface": "bare AlN(10-10)", "species": "MeOH (methanol), after a reaction on the surface. It is split into CH3O (bonded to the surface's Al) and H (bonded to the surface's N). Within the adsorbate 1 O–H bond opened.", "structure_from": "r²SCAN+rVV10 in our DFT code relaxed it, after a search with a learned potential. That search was for the whole adsorbate and met this product on the way, so other products may lie lower, and the barrier to it wasn't calculated. In that functional it lies at -3.13 eV from the clean slab and the free adsorbate.", "series": ["Core levels of the products of the adsorption of water and the alcohols, ROH, on bare AlN(10-10), changing the group R", "Core levels of the products of the adsorption of MeOH on the bare nonpolar faces of hexagonal semiconductors, changing the compound", "Core levels of the products of the adsorption of MeOH on AlN(10-10), changing how the surface is ended"], "slab": "The slab was cut from the bulk crystal, with 4 bilayers and a bare, relaxed back. The lowest 2 are held. Here its cell has 48 Al, 48 N, C, O and 4 H in all, on 0.93 nm², which makes 1.08 of the added species per nm².", "definition": "A binding energy is the energy that takes one electron out of that atom's core shell, with the other electrons relaxed and the nuclei held, as in the main line of an X-ray photoelectron spectrum (XPS). It counts from the clean face's vacuum level, with the substrate's own lines held where they are on the clean face, as spectra are aligned in practice. A measured spectrum counts from the sample's Fermi level, and so lies several eV lower, so it's the distances between the lines here, the substrate's included, that compare with one. A shift is this line less the other, so that a positive one is a higher binding energy. Its initial-state part is the change in the depth of the shell's Kohn–Sham level without a hole, and its final-state part is the rest, which is negative where the hole is better screened. Satellites, multiplets and vibrations are left out.", "method": "Plane-wave PAW DFT in VASP 6.6.1, in r²SCAN, HSE06 and PBEsol, all on that one structure, with a cutoff of 450 eV, real-space projectors, Gaussian smearing of 0.05 eV, the Γ point, and the Coulomb kernel cut off across the vacuum. The PAW files are Al_GW, N_GW, C, O and H. Each energy is the difference of two self-consistent total energies, with and without the hole (ΔSCF). The hole is spherical and has no spin, and the rest of the core is frozen. The runs have no spin. The electron leaves the slab. Our own classical correction turns the thin slab, with a hole in every cell, into a thick solid with one hole. It treats the hole as a charge in a layered dielectric (after Komsa and Pasquarello, Phys. Rev. Lett. 110, 095505, 2013), whose permittivity is the slab's own answer to a field in r²SCAN. With a hole the bands' fillings are held, with few or no empty bands, so VASP's warnings of too few bands and of their order are expected. The energy is minimised until a step gains under 3 meV, or for at most 16 steps (twice, if those still gain over 30), in PBEsol from the ground state's orbitals, and then in each other functional from the last one's. That aims at the state which grows out of the ground state, though where the hole pulls an empty level down, electrons can drift into it. Charges are Bader's, from critic2, and count the hole's own. They're only a rough guide to a shift, since a hole makes its atom's basin swell, and the border between two atoms of one element moves easily. So a species' gain of Bader electrons overstates what the hole draws from the slab, most of all where its atom is bonded to the surface. A bond here is a distance within about 0.4 Å of the sum of two covalent radii.", "scale": "The calculation gives only differences, so each functional is made to match one measured line of each element, which no shift depends on: O 1s at 539.9 eV in H2O gas (as given by Ozaki et al., 2016); C 1s at 290.84 eV in CH4 gas (as given by Wang and Chong, 2025); Al 2p3/2 at 72.7 eV from the Fermi level in aluminium (as given by Preobrajenski et al., 2021), with HSE06 made to match r²SCAN on AlCl3 gas instead; N 1s at 405.52 eV in NH3 gas (as given by Jana and Herbert, 2023). ", "known_errors": "Our lab check was on OH, water and small molecules on oxides, half of them on TiO₂. r²SCAN missed 14 measured shifts between two lines of one element in one sample by 0.30 eV on average, or 11% of their mean size (HSE06 by 0.31 eV and PBEsol by 0.29 eV), and by 1.1 at most, and had the right sign in 14 of the 14 of 0.2 eV or more. It missed 4 distances between lines of unlike elements by 0.34 eV on average, or 0.16% (HSE06 by 0.26 eV and PBEsol by 0.53 eV), and by 0.5 at most. That met our own marks. It had no case like this one, with such a species on this sort of substrate, so these values' errors may be larger. The scale of Al is set in a metallic crystal, and carries over to other materials less well. On such scales r²SCAN's binding energies of gases were off from measurements by -0.1 to +0.1 eV for Sn, -1.2 to -0.3 eV for Ti, -1.1 to -0.3 eV for Cr, +0.3 to +0.4 eV for Fe and +0.2 to +0.9 eV for Co (at most 0.3%), and no other element was tested. A distance between such a line and another element's has that error too, and shifts between like compounds should be surer. On the molecules by which we chose the PAW files, r²SCAN's shifts differed on average from those of all-electron PySCF, whose whole core relaxes, by 0.03 eV for O (2%; 8 molecules; 0.05 eV in the final-state part alone), 0.05 eV for C (1%; 10 molecules; 0.03 eV in the final-state part alone), 0.15 eV for Al (6%; 6 molecules; 0.09 eV in the final-state part alone) and 0.04 eV for N (1%; 8 molecules; 0.02 eV in the final-state part alone). In tests on a few insulators and semiconductors, a line moved by 0.03 eV on average and 0.16 at most with the holes twice as far apart, at the same coverage (21 holes, in PBEsol); by 0.03 eV on average and 0.10 at most with a thicker slab (9 holes, in PBEsol); by 0.01 eV on average and 0.08 at most with a finer k-mesh (15 holes, in PBEsol); by 0.03 eV on average and 0.13 at most with a cutoff of 600 eV and exact projectors (9 holes, in r²SCAN). Between our thin slabs of one compound, the distance of the substrate's own lines from each other varies by up to about 0.4 eV (0.7 in SrTiO₃). No shift of a surface species from a free molecule was checked against measurements, and such a one also has the error of the face's vacuum level. The lines are for this coverage, and include the field of the species in the other cells. In three PBEsol tests outside metals, a quarter of the coverage moved a line by 0.14 to 0.37 eV, or 14 to 27% of the species' change to the vacuum level. A line also depends on its structure: bonds 0.02 Å shorter moved one molecule's Hf 4f by 0.22 eV.", "substrate": {"about": "Its own lines are of a hole on one atom near the clean slab's middle, which is only 4 Å under its outermost atoms, moved by their initial-state shifts to the mean of that element's atoms there.", "binding_energy_eV": {"Al 2p3/2": {"r²SCAN": 77.53, "HSE06": 77.4, "PBEsol": 77.48}, "N 1s": {"r²SCAN": 401.11, "HSE06": 401.12, "PBEsol": 401.35}}, "electronic_permittivity_in_the_slab's_middle_in_r²SCAN": 4.4, "change_of_the_vacuum_level_from_the_clean_face's_in_r²SCAN_eV": 0.17}, "lines": [{"line": "O 1s", "atom": "O1", "which_is": "O in CH3O, bonded to C, and to Al of the surface", "atoms_like_it_with_itself": 1, "bond_lengths_ang": {"C": [1.4], "surface Al": [1.71]}, "height_over_the_clean_face's_outermost_heavy_atom_ang": 1.8, "binding_energy_eV": {"r²SCAN": 535.44, "HSE06": 535.36, "PBEsol": 535.58}, "shifts": [{"from": "free MeOH's O bonded to H and C", "eV": {"r²SCAN": -3.66, "HSE06": -3.74, "PBEsol": -3.6}, "initial-state_part_in_r²SCAN_eV": -1.37, "final-state_part_in_r²SCAN_eV": -2.29}], "in_r²SCAN": {"bader_charge_without_and_with_the_hole_e": [-1.42, -0.78], "species'_gain_of_bader_electrons_with_the_hole": 0.14, "correction_for_the_hole's_images_already_included_eV": 3.7}}, {"line": "C 1s", "atom": "C2", "which_is": "C in CH3O, bonded to 3 H and O", "atoms_like_it_with_itself": 1, "bond_lengths_ang": {"H": [1.09, 1.1, 1.1], "O": [1.4]}, "height_over_the_clean_face's_outermost_heavy_atom_ang": 2.7, "binding_energy_eV": {"r²SCAN": 290.41, "HSE06": 290.4, "PBEsol": 290.38}, "shifts": [{"from": "free MeOH's C bonded to 3 H and O", "eV": {"r²SCAN": -2.09, "HSE06": -2.12, "PBEsol": -2.1}, "initial-state_part_in_r²SCAN_eV": -0.67, "final-state_part_in_r²SCAN_eV": -1.42}], "in_r²SCAN": {"bader_charge_without_and_with_the_hole_e": [0.57, -0.55], "species'_gain_of_bader_electrons_with_the_hole": 0.11, "correction_for_the_hole's_images_already_included_eV": 3.92}}, {"line": "Al 2p3/2", "atom": "Al3", "which_is": "surface Al bonded to 3 N, and to O of the species", "atoms_like_it_with_itself": 1, "bond_lengths_ang": {"N": [1.89, 1.89, 1.92], "species O": [1.71]}, "height_over_the_clean_face's_outermost_heavy_atom_ang": 0.1, "binding_energy_eV": {"r²SCAN": 77.84, "HSE06": 77.74, "PBEsol": 77.76}, "shifts": [{"from": "the substrate's own line", "eV": {"r²SCAN": 0.31, "HSE06": 0.34, "PBEsol": 0.28}, "initial-state_part_in_r²SCAN_eV": -0.07, "final-state_part_in_r²SCAN_eV": 0.38}], "in_r²SCAN": {"bader_charge_without_and_with_the_hole_e": [2.43, 2.78], "correction_for_the_hole's_images_already_included_eV": 3.36}}, {"line": "N 1s", "atom": "N4", "which_is": "surface N bonded to H and 3 Al", "atoms_like_it_with_itself": 1, "bond_lengths_ang": {"H": [1.02], "Al": [1.88, 1.88, 1.92]}, "height_over_the_clean_face's_outermost_heavy_atom_ang": 0.0, "binding_energy_eV": {"r²SCAN": 402.16, "HSE06": 402.17, "PBEsol": 402.32}, "shifts": [{"from": "the substrate's own line", "eV": {"r²SCAN": 1.05, "HSE06": 1.05, "PBEsol": 0.96}, "initial-state_part_in_r²SCAN_eV": 0.27, "final-state_part_in_r²SCAN_eV": 0.78}], "in_r²SCAN": {"bader_charge_without_and_with_the_hole_e": [-2.04, -1.6], "correction_for_the_hole's_images_already_included_eV": 3.3}}], "agreement_of_the_functionals": {"shifts_whose_sign_they_agree_on": 4, "shifts_whose_sign_they_disagree_on": 0, "their_mean_span": "0.08 eV, or 5% of the shifts' mean size"}, "clean_face's_top_atoms'_binding_energies_in_r²SCAN_eV": ["N bonded to 3 Al, 0.0 Å deep: 400.17", "Al bonded to 3 N, 0.2 Å deep: 78.31", "Al bonded to 4 N, 0.8 Å deep: 77.14", "N bonded to 4 Al, 0.8 Å deep: 401.69"], "structure": {"about": "In Å, with z along the outward normal. The atoms with lines are numbered, and the rest of the species and the slab's nearest atoms follow.", "cell_ang": [[10.556, 0.0, 0.0], [-4.685, 8.773, 0.0], [0.0, 0.0, 23.0]], "atoms": ["O1 0.00 0.00 0.00", "C2 0.55 -0.92 0.91", "Al3 -0.10 0.19 -1.70", "N4 -1.01 1.88 -1.81", "H 1.62 -1.05 0.75", "H 0.39 -0.56 1.93", "H 0.08 -1.91 0.81", "H -1.11 2.08 -0.81", "Al -2.69 1.65 -2.61", "Al 0.12 3.15 -2.61", "N -1.20 -1.02 -2.65", "N 1.51 0.43 -2.65", "N 1.32 -2.49 -1.84", "Al -0.33 -2.69 -2.58", "Al 2.42 -1.23 -2.58", "N -2.38 1.18 -4.44", "N 0.34 2.63 -4.44", "N 1.14 -5.43 -2.64", "N 3.88 -3.97 -2.64", "Al 2.54 1.79 -1.99", "Al -2.90 -1.12 -1.99", "N 1.72 3.35 -1.79", "N -3.74 0.43 -1.79", "Al -1.48 -0.49 -4.45", "Al 1.23 0.95 -4.45", "Al 2.14 -4.01 -2.05", "N 4.06 -1.04 -1.80", "Al -1.30 2.42 -5.32"]}, "run_times": ["the ground state of a slab in VASP, in PBEsol and then r²SCAN and then HSE06, with its answer to a field (102 atoms): 521 s on 16 vCPUs (AMD EPYC).", "a core hole of a slab in VASP, in PBEsol and then r²SCAN and then HSE06, 4 runs (102 atoms): 305 to 394 s each on 16 vCPUs (AMD EPYC)."]}